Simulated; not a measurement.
{"formula": "CaNiPtO4", "space_group": "Imma", "property": "altermagnetism and spin splitting", "method": {"name": "r²SCAN+U (U = 2.4 eV on Ni)", "program": "dft", "known_error": "Its classing of a given order agreed with a second analysis for all 137 antiferromagnets in our tests, so it is as sure as the calculated order and structure."}, "notes": ["The values leave out spin–orbit coupling.", "The remaining notes are on the crystal's structure and ground state.", "In our tests on oxides of divalent Mn or Ni, the gap in r²SCAN with a U was mostly too narrow, by up to 1.8 eV.", "r²SCAN+U can choose the wrong magnetic order, or give one to a crystal that really has none."], "values": {"is_altermagnet": false, "largest_spin_moment_within_a_sphere_μB": 1.69, "best_other_order_less_best_altermagnet_meV_per_magnetic_atom": -6.2}, "structure": {"cell": {"a": 6.098, "b": 6.235, "c": 9.171}, "sites": [["Ca", "4e", 0, 0.25, 0.6374], ["Ni", "4c", 0.25, 0.25, 0.25], ["Pt", "4a", 0, 0, 0], ["O", "8h", 0, 0.0282, 0.2206], ["O", "8i", 0.2129, 0.25, 0.0159]], "relaxed_in": "r²SCAN+U (U = 2.4 eV on Ni)", "starting_structure": "a calculated one from the Alexandria database"}, "ground_state": {"method": "r²SCAN+U", "program": "dft", "energy_above_hull_meV_per_atom": 66, "magnetic_order": "antiferromagnetic"}, "notes_on_the_results": {"notes": ["In the calculated order, spins are parallel out to 3.05 Å, and opposed in all of the Ni–Ni pairs at 5.54 Å and in none at 6.10 Å. The real crystal's pattern can be another.", "It isn't an altermagnet, since a translation takes one spin's atoms to the other's, which makes the two spins' bands the same at every k-point. Of the orders that were searched, the best altermagnet lies 6.2 meV per Ni higher. That compares the best order of each sort on the structure and k-points of the search's rougher runs, and so leaves out what each gains by relaxing."]}}